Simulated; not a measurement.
{"formula": "CoO", "space_group": "P6_3mc", "property": "a calculation that gave no result", "of": {"calculation": "magnetocrystalline anisotropy", "settings": {"functional": "r2SCAN", "self-consistent": false}}, "method": {"name": "magnetocrystalline anisotropy, for the crystal as relaxed in r²SCAN+U (U = 2.3 eV on Co)", "program": "dft"}, "notes": ["The remaining notes are on the crystal's structure and ground state.", "A non-collinear magnetic order, of which none was calculated, may be lower.", "In our tests on oxides, the gap in r²SCAN with a U missed measured ones by 0.5 eV on average, and was about as often too wide as too narrow.", "r²SCAN+U can choose the wrong magnetic order, or give one to a crystal that really has none."], "caution": "The crystal's structure or ground state is in some doubt; see the notes after the results.", "structure": {"cell": {"a": 3.246, "c": 5.233}, "sites": [["Co", "2b", "1/3", "2/3", 0], ["O", "2b", "1/3", "2/3", 0.3799]], "relaxed_in": "r²SCAN+U (U = 2.3 eV on Co)", "starting_structure": "a calculated one from the Materials Project"}, "ground_state": {"method": "r²SCAN+U", "program": "dft", "energy_above_hull_meV_per_atom": 0, "magnetic_order": "antiferromagnetic"}, "notes_on_the_results": {"notes": ["The anisotropy is not settled, since the spins' response to spin–orbit coupling comes out unstable. An unstable response may be the method's fault, or the calculated collinear order may be no minimum.", "The remaining notes are on the crystal's structure and ground state.", "The lowest calculated mixture of competing phases rests on the fitted energy of Co, with which that metal's compounds are usually off by 0.1 eV for each of its atoms, and seldom by over 0.3. Alloys and other metal-rich compounds of Co are left out in r²SCAN+U, and one of them might lower the mixture."]}, "run_times": {"this_calculation": ["r²SCAN single point with force-theorem magnetic anisotropy, stopped by an error, 3 runs (16 atoms, 54 k-points, spin-polarised): 28 to 40 s each on 16 vCPUs (AMD EPYC), summing to 99 s."]}}